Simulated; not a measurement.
{"formula": "Ba6SrCa2", "space_group": "Fmmm", "property": "Bader charges", "method": {"name": "r²SCAN, with Bader's analysis of the density", "program": "our DFT code", "known_error": "In our tests on over 100 crystals, our DFT code's and VASP's mean charges of an element differed by 0.01 e in the median, and by about 0.3 e at most, in perchlorates, where our DFT code's match a calculation with all the electrons."}, "notes": ["Sites are numbered by element in the order of the structure's list, and are given only where an element's atoms differ by 0.05 e or more.", "A Bader charge is not an oxidation state: in a salt it's usually smaller, and in an alloy it also counts how the atoms share the space.", "Our own script averages the atoms' charges, and gives any maximum of the density on a bond between two like atoms of a non-metal or metalloid to those atoms."], "caution": "Some of these results are doubtful; see the notes after them.", "values": {"mean_charges_e": null}, "structure": {"cell": {"a": 6.923, "b": 15.192, "c": 20.785}, "sites": [["Ba", "8h", 0, 0.3394, 0], ["Ba", "16m", 0, 0.1562, 0.1698], ["Sr", "4a", 0, 0, 0], ["Ca", "8i", 0, 0, 0.3377]], "relaxed_in": "r²SCAN", "starting_structure": "a calculated one from the Alexandria database"}, "ground_state": {"method": "r²SCAN", "program": "our DFT code", "energy_above_hull_meV_per_atom": 23, "magnetic_order": "ferromagnetic", "kind_of_order_is_decided_in_this_method": false}, "notes_on_the_results": {"notes": ["A run for this analysis departs from the ground state's: a moment differs by 0.90 μB. So one of the two isn't converged, or they are in different states. For that reason its figures, which follow, don't count as the crystal's values.", "Bader charges, in e, as each element's mean: Ba +0.35, Sr −0.12 and Ca −1.00.", "Where an element's atoms differ, their charges by site are: Ba1 +0.30 and Ba2 +0.38.", "The atoms' regions have mean volumes, in Å³, of: Ba 56.0, Sr 60.3 and Ca 75.2.", "The remaining notes are on the crystal's structure and ground state.", "The magnetic order is undecided, since no order with opposed spins was tried. DFT often gives a metal weak moments that the real one lacks, so this one's may not be real."]}, "run_times": {"this_property": ["Our DFT code, r²SCAN single point with Bader charges (9 atoms, 192 k-points, spin-polarised): 7.4 min on 16 vCPUs (AMD EPYC)."]}}